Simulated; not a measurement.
{"formula": "Ba3Pd4Zn2", "space_group": "C2/m", "property": "orbital make-up of the electronic states", "method": {"name": "r²SCAN, with Löwdin's projections of the states", "program": "our DFT code", "known_error": "In our tests on 61 crystals, our DFT code and VASP agreed within 0.05 eV on a centre and 1 point on a share nine times in ten, but another choice of orbitals often changes a share by 10 to 60% of itself, and typically moves a centre by 0.1 eV, or by 0.3 for an early metal's d and 0.7 for a metal's p."}, "notes": ["Our DFT code projects the states on free atoms' orbitals, made orthogonal by Löwdin's method, and our own script averages over energy, so counts and shares are approximate.", "A shell's centre is the mean energy of the middle 80% of its filled states, over all its element's atoms, and its marks are the means around their 10% and 90% points. Its count includes its share of the bonds, so a formally empty shell has one too.", "In our tests against measurement (in arXiv:1505.05245 and arXiv:2007.11150), r²SCAN put the d states of Zn and Cd 1.6 to 3.2 eV too high.", "Energies are from the Fermi level, and states are counted down to −12 eV, or −17 for Ba 5p and Zn 3d. A shell may have gaps between its marks, so its centre is a mean and needn't be a level. Weight in a distant band can pull a mark far out, and the centre too.", "Densities of states are of both spins, and are converged to about 5%, except beside narrow peaks and in dips. Those at the Fermi level are averaged over about 0.1 eV, so beside a steep edge they take in its tail.", "The empty d shell of Ba is projected on for the shares, and not for the counts.", "The d shell of Ba is wide enough to take in part of the neighbours' states, so its weight at the Fermi level can be too high.", "These states are calculated without spin–orbit coupling, which would split Ba 5p."], "caution": "Some of these results are doubtful; see the notes after them.", "values": {"filled_shells": {"Ba 5p": {"electrons_per_atom": 6.0, "centre_eV": -13.84, "lower_mark_eV": -14.2, "upper_mark_eV": -13.6}, "Pd 4d": {"electrons_per_atom": 9.7, "centre_eV": -2.67, "lower_mark_eV": -3.7, "upper_mark_eV": -1.8}, "Zn 3d": {"electrons_per_atom": 10.0, "centre_eV": -7.23, "lower_mark_eV": -7.3, "upper_mark_eV": -7.2}}, "states_at_the_fermi_level_per_eV_per_atom": 0.45, "mean_states_per_eV_per_atom_in_ranges_from_the_fermi_level": {"−1.5 to 0 eV": 0.39, "−0.3 to 0 eV": 0.35, "0 to 0.3 eV": 0.43, "0 to 1.5 eV": 0.57}, "shares_at_the_fermi_level_percent": {"Ba 5d": 41, "Pd 4d": 15, "the rest": 44}, "states_at_the_fermi_level_per_eV_per_atom_of_its_element": {"Ba 5d": 0.56, "Pd 4d": 0.15, "Zn 3d": 0.008}}, "structure": {"cell": {"a": 11.982, "b": 4.479, "c": 9.319, "beta": 111.25}, "sites": [["Ba", "2a", 0, 0, 0], ["Ba", "4i", 0.3773, 0, 0.3114], ["Pd", "4i", 0.1625, 0, 0.43], ["Pd", "4i", 0.2775, 0, 0.9325], ["Zn", "4i", 0.3367, 0, 0.6968]], "relaxed_in": "r²SCAN", "starting_structure": "a calculated one from the Alexandria database"}, "ground_state": {"method": "r²SCAN", "program": "our DFT code", "energy_above_hull_meV_per_atom": 43, "magnetic_order": "none"}, "notes_on_the_results": {"notes": ["Within 1.5 eV of the Fermi level the density of states, per eV and atom and averaged over about 0.1 eV, is highest (0.84) at the upper end of that range. Within 1.5 eV of the Fermi level it is lowest (0.29) at −0.70 eV.", "The rest of the states lies in shells that aren't named, such as most elements' outer s, or in no orbital, as between the atoms. At the Fermi level it is so large that the named shells are a poor description. Most metals' empty p shells aren't projected on, so their neighbours' counts and shares take in part of that weight.", "The remaining notes are on the crystal's structure and ground state.", "Another structure of this formula, one built by analogy with a form of Ba₃Pd₄In₂, in space group C2/m too but with its atoms arranged differently, lies 15 meV per atom below the crystal."]}, "run_times": {"this_property": ["Our DFT code, r²SCAN single point with density of states, 2 runs (9 atoms, 324 k-points, 2,048-point k-mesh for the density of states): 34 s to 2.2 min each on 16 vCPUs.", "Of these, the runs added for the analysis of the shells (methods run: r²SCAN) used 9.1 vCPU-minutes.", "Of these, the runs added for the analysis of the Fermi level (methods run: r²SCAN) used 36 vCPU-minutes.", "A calculation may also rest on runs that weren't added for it."]}}